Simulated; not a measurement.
{"material": "amorphous SiO₂/largely crystalline HfO₂ with an oxide layer of 75% Sn and 25% Mg", "family": "dipole layers between amorphous silica and largely crystalline hafnia", "design": {"dopant": "Sn", "codopant": "Mg", "share": 25}, "added_cations_1e14_per_cm2": {"Mg": 1.81, "Sn": 5.44}, "method": "Learned potentials made this structure. NEP89 quenched the two films, and PET-MAD relaxed them, and then, with every mass set to 25 u, melted the middle of the stack at 5000 K, held it at 3200 K for 4.5 ps, cooled it to 1400 K in 9 ps and then to 100 K, and relaxed it. r²SCAN at 500 eV (PAW, Γ point, dipole correction) then relaxed it for up to 12 steps, towards 0.12 eV/Å. Atoms tagged 0 stayed where the potentials put them, and those tagged 2 moved as one body. The undoped stacks' and crystalline oxides' values were calculated beforehand in the DFT code, with the same PAW files. A threshold shift is the vacuum step of a blank, which is the same stack with a layer of HfO₂, less this stack's.", "check_against_measurements": "This method missed its check: for six elements, differences between mean shifts were 0.32 V off, where 0.25 was allowed and predicting no change gives 0.44. That supports a large change's direction, and not its size. The other quantities are unchecked. No measured shift was compared for Sn.", "limits": "There is no silicon channel, gate metal or fixed charge, and the layer was put at the interface by hand. The potentials have no explicit long-range electrostatics. PET-MAD's energies favour large dipoles more than r²SCAN's do, so it probably exaggerates differences between layers. The slab's free faces can set its gap. The melt's height is fixed by an assumed volume for each oxide, which the added thickness mostly repeats.", "note": "This is one small glass. Its step scatters from glass to glass by 0.6 to 1.2 V, depending on the layer, so only the mean of many is a prediction. A state's shares are as the DFT code divides it among the atoms, and another division would give other shares.", "zero_of_the_shifts": "The blank only adds HfO₂ to HfO₂, which should shift nothing, yet its vacuum step lies 0.26 ± 0.05 V from that of the stack with no layer, for an unknown cause. So the zero of these shifts is unsure by about that much, and those from the blank were mostly more negative than the measured ones. This layer's mean shift is negative from the blank and positive from the stack with no layer, so the calculation doesn't show which way it moves a threshold.", "threshold_shift_of_all_cells_V": {"mean": -0.098, "standard_error": 0.077, "cells": 116, "mean_from_the_stack_with_no_layer": 0.179}, "r2SCAN": {"vacuum_step_hafnia_less_silica_eV": -1.582, "slab_gap_eV": 3.374, "highest_filled_state_shares": {"O": 0.96, "Si": 0.0, "Hf": 0.01, "Sn": 0.02, "Mg": 0.0}, "lowest_empty_state_shares": {"O": 0.57, "Si": 0.04, "Hf": 0.02, "Sn": 0.35, "Mg": 0.02}, "threshold_shift_V": 0.528, "largest_force_left_eV_per_angstrom": 0.281, "dopants": {"Mg": {"effective_coordination_number": 3.94, "oxygen_bond_angstrom": 1.983, "share_of_its_oxygens_on_Si": 0.12, "share_of_its_oxygens_on_Hf": 0.62}, "Sn": {"effective_coordination_number": 4.83, "oxygen_bond_angstrom": 2.026, "share_of_its_oxygens_on_Si": 0.39, "share_of_its_oxygens_on_Hf": 0.43}}, "Si_O_Si_bridges": 43, "oxygens_on_one_Si": 10, "O_O_bonds": 0}, "structure_from_the_learned_potentials": {"cell_angstrom": [10.5, 10.5, 29.0], "elements": "O Si O O O Si Si Si Si O O Si O O Si O O Si O O O Si O O O O O Si Si Si O O O O O Si O Si O Si O O O Si Si O O O Si Si O O Si O Si O O O O O O Si O O Si O O O O O O Si Hf O O Hf O Hf O Hf O O Hf O Hf O O O O O Hf Hf Hf O O Hf O O O Hf O Hf O Hf O O O O Hf Hf Hf Hf O Hf O O O Hf O O O O O Hf O Hf O O O O Hf O O O O Hf O O O O O Hf O O Sn O Sn O O O O Sn O O O O O Sn O O Sn Mg O Sn O Mg", "tags": "0001011010000111101011011110001101000101110000011001111010000110010101112222112111222211111122212211222211112211122221122121221111122111212222111111111111111111111111", "positions_angstrom": [[9.705, 2.914, 5.386], [5.353, 4.503, 6.797], [2.316, 9.972, 5.911], [5.208, 4.29, 10.67], [0.91, 6.389, 7.727], [9.73, 6.99, 11.752], [5.071, 9.76, 11.982], [0.956, 6.766, 6.127], [1.514, 5.546, 11.822], [6.154, 0.969, 7.992], [7.594, 1.298, 5.824], [10.492, 2.656, 8.536], [0.578, 3.699, 7.441], [7.67, 9.076, 10.132], [4.12, 3.773, 9.495], [1.69, 6.511, 10.457], [1.338, 10.096, 10.695], [9.18, 1.547, 6.163], [5.178, 10.346, 10.415], [6.654, 5.392, 6.418], [8.173, 4.612, 14.273], [0.551, 9.637, 12.069], [1.204, 1.643, 8.914], [2.187, 6.416, 13.052], [7.674, 8.239, 14.876], [7.639, 1.568, 17.539], [10.395, 5.544, 12.018], [7.882, 5.614, 7.423], [3.874, 9.891, 6.447], [2.011, 6.292, 8.912], [0.375, 8.044, 12.135], [6.764, 6.441, 10.263], [5.508, 2.968, 6.28], [9.479, 10.129, 12.024], [10.183, 0.298, 5.813], [0.75, 9.684, 6.376], [4.953, 0.424, 5.745], [7.876, 7.503, 9.66], [9.308, 1.839, 7.761], [9.428, 3.537, 14.178], [9.607, 0.092, 9.515], [9.344, 2.8, 12.696], [0.666, 5.363, 5.304], [6.073, 1.426, 6.427], [3.725, 6.947, 6.61], [9.153, 5.271, 6.578], [5.13, 4.514, 8.418], [2.701, 4.591, 9.249], [8.73, 2.812, 11.18], [10.303, 4.247, 6.12], [4.221, 5.457, 6.152], [9.844, 3.081, 9.989], [0.695, 0.138, 9.306], [4.54, 0.338, 13.058], [6.709, 4.792, 10.05], [3.804, 10.355, 8.011], [7.917, 1.37, 10.932], [2.442, 7.147, 5.674], [4.506, 8.368, 6.372], [0.769, 9.697, 8.009], [0.193, 8.203, 5.91], [7.189, 7.919, 13.39], [4.122, 8.427, 11.885], [7.91, 7.113, 8.073], [4.909, 0.551, 8.961], [2.141, 4.104, 12.16], [7.689, 4.542, 8.644], [4.238, 2.13, 9.325], [3.37, 6.848, 8.206], [1.416, 10.059, 13.355], [9.357, 7.108, 10.184], [8.558, 10.382, 10.689], [0.868, 6.616, 23.257], [0.86, 2.614, 21.689], [0.868, 5.139, 21.873], [4.366, 1.362, 23.27], [9.587, 1.485, 19.148], [2.628, 10.361, 18.066], [2.618, 5.466, 23.689], [0.906, 2.4, 19.548], [3.991, 6.332, 18.244], [6.179, 1.29, 19.619], [6.115, 4.025, 22.163], [6.118, 0.214, 23.696], [0.864, 1.359, 23.269], [7.864, 10.393, 21.875], [5.873, 0.231, 15.904], [2.626, 5.117, 16.075], [2.66, 8.796, 19.963], [9.534, 6.578, 20.05], [5.96, 5.015, 18.264], [4.346, 2.344, 19.535], [7.866, 6.615, 23.26], [4.363, 7.863, 21.682], [0.866, 10.394, 21.868], [9.736, 5.261, 18.608], [2.615, 2.656, 23.644], [7.861, 2.616, 21.684], [1.168, 1.338, 17.657], [9.024, 8.438, 16.262], [6.118, 7.905, 23.637], [7.865, 1.364, 23.268], [4.367, 10.39, 21.881], [2.616, 4.024, 22.168], [9.619, 3.796, 20.095], [0.274, 7.985, 15.4], [2.57, 3.77, 19.948], [5.857, 5.527, 16.283], [6.116, 9.277, 22.165], [9.615, 9.28, 22.154], [6.091, 10.493, 17.978], [2.5, 4.809, 18.038], [5.954, 2.638, 14.757], [4.367, 6.61, 23.265], [2.61, 7.908, 23.635], [9.608, 2.66, 23.646], [7.862, 7.865, 21.675], [0.732, 7.992, 19.539], [1.181, 6.236, 18.647], [9.617, 5.47, 23.687], [4.365, 5.139, 21.874], [2.914, 2.389, 14.808], [9.616, 7.911, 23.625], [4.552, 7.868, 19.53], [4.363, 2.612, 21.684], [2.615, 9.276, 22.16], [4.342, 3.765, 18.065], [4.304, 1.137, 17.898], [7.886, 4.255, 18.203], [6.159, 9.089, 20.006], [7.988, 7.929, 19.475], [9.617, 0.216, 23.685], [6.116, 5.464, 23.688], [9.593, 9.124, 20.026], [3.568, 7.834, 14.896], [7.819, 2.563, 19.466], [2.611, 0.214, 23.688], [6.314, 6.632, 19.363], [7.866, 5.143, 21.872], [0.868, 7.865, 21.671], [6.113, 2.656, 23.639], [9.614, 4.027, 22.169], [6.054, 3.795, 20.003], [1.063, 9.074, 17.904], [4.369, 1.115, 14.909], [4.445, 9.108, 17.995], [4.095, 6.941, 13.159], [2.565, 1.161, 19.75], [7.64, 9.131, 17.826], [6.512, 9.177, 12.596], [7.655, 4.021, 11.14], [2.354, 4.165, 14.239], [0.662, 3.815, 18.025], [8.401, 7.263, 12.581], [6.085, 6.69, 13.516], [9.266, 10.371, 15.968], [9.111, 2.436, 15.392], [1.87, 8.959, 14.932], [2.888, 10.346, 15.923], [8.903, 6.926, 17.675], [9.757, 1.363, 17.08], [7.367, 1.468, 15.522], [4.301, 5.025, 13.919], [6.216, 4.611, 14.532], [0.37, 4.15, 14.523], [4.09, 6.484, 16.206]]}, "structure_after_r2SCAN": {"cell_angstrom": [10.5, 10.5, 29.0], "elements": "O Si O O O Si Si Si Si O O Si O O Si O O Si O O O Si O O O O O Si Si Si O O O O O Si O Si O Si O O O Si Si O O O Si Si O O Si O Si O O O O O O Si O O Si O O O O O O Si Hf O O Hf O Hf O Hf O O Hf O Hf O O O O O Hf Hf Hf O O Hf O O O Hf O Hf O Hf O O O O Hf Hf Hf Hf O Hf O O O Hf O O O O O Hf O Hf O O O O Hf O O O O Hf O O O O O Hf O O Sn O Sn O O O O Sn O O O O O Sn O O Sn Mg O Sn O Mg", "tags": "0001011010000111101011011110001101000101110000011001111010000110010101112222112111222211111122212211222211112211122221122121221111122111212222111111111111111111111111", "positions_angstrom": [[9.705, 2.914, 5.386], [5.353, 4.503, 6.797], [2.316, 9.972, 5.911], [5.164, 4.328, 10.665], [0.91, 6.389, 7.727], [9.706, 7.026, 11.697], [4.958, 9.741, 11.865], [0.956, 6.766, 6.127], [1.398, 5.468, 11.718], [6.154, 0.969, 7.992], [7.594, 1.298, 5.824], [10.492, 2.656, 8.536], [0.578, 3.699, 7.441], [7.642, 9.097, 10.069], [4.1, 3.777, 9.493], [1.646, 6.502, 10.433], [1.304, 10.131, 10.721], [9.18, 1.547, 6.163], [5.177, 10.309, 10.342], [6.654, 5.392, 6.418], [8.181, 4.627, 14.112], [0.501, 9.651, 12.084], [1.204, 1.643, 8.914], [2.094, 6.271, 12.976], [7.44, 8.263, 14.708], [7.75, 1.542, 17.175], [10.287, 5.536, 11.926], [7.882, 5.614, 7.423], [3.874, 9.891, 6.447], [2.011, 6.292, 8.912], [0.373, 8.047, 12.079], [6.742, 6.456, 10.237], [5.508, 2.968, 6.28], [9.412, 10.112, 11.998], [10.183, 0.298, 5.813], [0.75, 9.684, 6.376], [4.953, 0.424, 5.745], [7.855, 7.522, 9.636], [9.308, 1.839, 7.761], [9.459, 3.589, 14.006], [9.603, 0.106, 9.498], [9.354, 2.791, 12.575], [0.666, 5.363, 5.304], [6.073, 1.426, 6.427], [3.725, 6.947, 6.61], [9.153, 5.271, 6.578], [5.13, 4.514, 8.418], [2.692, 4.601, 9.22], [8.686, 2.821, 11.097], [10.303, 4.247, 6.12], [4.221, 5.457, 6.152], [9.82, 3.119, 9.948], [0.693, 0.137, 9.309], [4.431, 0.382, 12.852], [6.666, 4.809, 10.013], [3.804, 10.355, 8.011], [7.883, 1.379, 10.864], [2.442, 7.147, 5.674], [4.506, 8.368, 6.372], [0.769, 9.697, 8.009], [0.193, 8.203, 5.91], [7.066, 7.92, 13.205], [3.99, 8.43, 11.72], [7.91, 7.113, 8.073], [4.909, 0.551, 8.961], [2.01, 4.005, 11.969], [7.689, 4.542, 8.644], [4.236, 2.135, 9.33], [3.37, 6.848, 8.206], [1.302, 10.058, 13.404], [9.348, 7.153, 10.132], [8.529, 10.389, 10.644], [0.995, 6.738, 22.816], [0.987, 2.736, 21.248], [0.995, 5.262, 21.432], [4.493, 1.484, 22.828], [9.671, 1.561, 18.813], [2.801, 10.442, 17.727], [2.744, 5.588, 23.248], [1.02, 2.464, 19.138], [4.088, 6.39, 17.944], [6.277, 1.389, 19.234], [6.242, 4.148, 21.722], [6.245, 0.336, 23.255], [0.991, 1.481, 22.828], [7.991, 10.515, 21.434], [5.962, 0.294, 15.557], [2.742, 5.241, 15.743], [2.754, 8.934, 19.516], [9.691, 6.664, 19.615], [6.091, 5.097, 17.856], [4.469, 2.447, 19.127], [7.993, 6.737, 22.819], [4.49, 7.985, 21.241], [0.993, 10.516, 21.427], [9.86, 5.307, 18.178], [2.742, 2.778, 23.202], [7.988, 2.738, 21.242], [1.216, 1.265, 17.378], [8.988, 8.38, 15.865], [6.245, 8.027, 23.196], [7.992, 1.486, 22.826], [4.494, 10.512, 21.439], [2.743, 4.146, 21.726], [9.736, 3.901, 19.661], [0.195, 7.758, 15.06], [2.692, 3.865, 19.546], [5.897, 5.587, 15.899], [6.243, 9.399, 21.724], [9.742, 9.402, 21.712], [6.218, 10.544, 17.609], [2.618, 4.873, 17.658], [5.937, 2.705, 14.42], [4.494, 6.732, 22.823], [2.737, 8.03, 23.193], [9.735, 2.782, 23.204], [7.989, 7.987, 21.234], [0.872, 8.045, 19.085], [1.273, 6.285, 18.221], [9.744, 5.593, 23.246], [4.492, 5.261, 21.433], [2.938, 2.47, 14.752], [9.743, 8.033, 23.183], [4.698, 7.942, 19.13], [4.49, 2.734, 21.243], [2.742, 9.398, 21.718], [4.48, 3.841, 17.647], [4.427, 1.206, 17.503], [7.99, 4.284, 17.766], [6.29, 9.189, 19.586], [8.118, 7.992, 19.059], [9.744, 0.338, 23.244], [6.243, 5.586, 23.247], [9.772, 9.206, 19.528], [3.487, 7.879, 14.663], [7.92, 2.637, 19.06], [2.738, 0.336, 23.247], [6.436, 6.733, 18.941], [7.992, 5.265, 21.431], [0.995, 7.987, 21.23], [6.24, 2.779, 23.197], [9.741, 4.15, 21.727], [6.174, 3.904, 19.589], [1.408, 8.949, 17.258], [4.362, 1.155, 14.672], [4.594, 9.148, 17.59], [3.964, 6.93, 12.956], [2.718, 1.282, 19.382], [7.778, 9.209, 17.452], [6.394, 9.181, 12.449], [7.591, 4.013, 11.11], [2.371, 4.18, 14.019], [0.806, 3.845, 17.608], [8.369, 7.337, 12.497], [6.0, 6.674, 13.224], [9.61, 10.248, 15.636], [9.175, 2.433, 15.168], [1.741, 8.943, 15.01], [2.988, 10.39, 15.65], [8.91, 6.932, 17.305], [9.816, 1.299, 16.754], [7.358, 1.619, 15.178], [4.28, 4.971, 13.519], [6.192, 4.658, 14.136], [0.391, 4.201, 14.362], [4.199, 6.65, 15.95]]}, "run_times": ["melt and quench of 2 cells with the learned potential PET-MAD, 64 runs (166 atoms): 2,126 to 6,181 s each on 4 vCPUs (AMD EPYC, Intel Xeon).", "r²SCAN relaxation, 127 runs (166 atoms): 137 to 1,280 s each on 16 vCPUs (AMD EPYC, Intel Xeon).", "HSE06 single point, 4 runs (166 atoms): 487 to 764 s each on 16 vCPUs (AMD EPYC, Intel Xeon)."]}